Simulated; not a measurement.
{"formula": "Cu2InGaO4", "space_group": "P-3m1", "property": "point defect", "of": {"defect": "Cu on In's site"}, "method": {"name": "r²SCAN supercell at one k-point, searched from several starting structures in PBEsol, corrected for its size, and set against HSE06's band edges", "program": "VASP 6.6.1, with our DFT code for the band edges and the permittivity, and pydefect 0.10.1 for the correction"}, "notes": ["Charges from 0 to −4 were calculated, in a supercell of 96 atoms whose images lie 10.9 Å apart. There, at one mean-value k-point, away from Γ, VASP relaxed 15 defect structures with PBEsol, and then, with r²SCAN, the best at each charge that the defect held. A relaxation stops, often at its first step in the second functional, once it is predicted to gain under 4 meV more in the first or 8 meV in the second, and that gain is counted. One that runs out of steps may have up to 50 meV left. The size correction (after Kumagai and Oba) uses a static permittivity of 6.7 to 11.0 by axis.", "Each charge's spin was chosen at a k-point that splits degenerate levels, and in PBEsol unless another came close there, so a higher one may be the true one. Only the nearest neighbours are listed, so longer bonds may be left out.", "The remaining notes are on the crystal's structure and ground state.", "r²SCAN binds monovalent Cu in oxides too weakly against divalent Cu and the metal, by about 0.1 eV for each Cu atom in our test against measurement. So it makes Cu₂O unstable against CuO and Cu, though the real one is stable.", "r²SCAN puts Cu's and Ag's filled d levels too high, so such a compound's gap is typically 0.8 to 1.5 eV too narrow, and can close."], "caution": "Some of these results are doubtful; see the notes after them.", "structure": {"cell": {"a": 3.132, "c": 11.548}, "sites": [["Cu", "2d", "1/3", "2/3", 0.2584], ["In", "1a", 0, 0, 0], ["Ga", "1b", 0, 0, 0.5], ["O", "2d", "1/3", "2/3", 0.0992], ["O", "2d", "1/3", "2/3", 0.4177]], "relaxed_in": "r²SCAN", "starting_structure": "a calculated one from the Open Quantum Materials Database"}, "values": {"stable_charges": null, "transition_levels": null, "formation_energy_with_fermi_level_at_valence_band_top_eV": null, "formation_energy_with_fermi_level_in_mid_gap_eV": null}, "ground_state": {"method": "r²SCAN", "program": "our DFT code", "energy_above_hull_meV_per_atom": 66, "magnetic_order": "none"}, "notes_on_the_results": {"notes": ["The band edges are HSE06's, by our DFT code, 1.9 eV apart. Aligned by the mean electrostatic potential, HSE06's valence-band top lies 0.80 eV below r²SCAN's, and its conduction-band bottom 0.24 eV above r²SCAN's, whose gap is 0.83 eV with the supercell's settings. Unless it is said below, a deep level stays put while those edges move, so its depth changes by that edge's shift.", "The defect's levels aren't settled, since at a charge of −2 a run didn't finish or didn't settle.", "The study goes on without counting those runs of the defect, so none of the numbers below is settled. That leaves no calculated state at a charge of −2, though one there may be stable. It may lie far lower, so any formation energy below may be far too high, and any charge beyond those that were calculated is a guess. As the Fermi level rises through the gap, the defect's charge goes from 0 to −1. (0/−1) lies 1.26 eV above the valence-band top and 0.61 eV below the conduction-band bottom.", "At a charge of −1, with one unpaired electron and 65% of the atoms' spin on one Cu, it has 6 O at 2.00 to 2.21 Å, where In had 6 O at 2.14 Å. At a charge of 0, with two unpaired electrons and 41% of the atoms' spin on one Cu, it has 6 O at 2.03 Å, where In had 6 O at 2.14 Å.", "Formation energy, not settled: −0.14 eV with the Fermi level in mid-gap (−0.14 eV at the valence-band top and −0.75 eV at the conduction-band bottom), under the conditions of growth that favour the defect most, with chemical potentials, counted from the elements at 0 K, of 0.00 eV for Cu and −2.31 eV for In, in equilibrium with elemental Cu, solid CuO from the Materials Project and solid In₂O₃ from the Materials Project. Where the energy is below zero, the defect would form until it had moved the Fermi level. These energies put the crystal 66 meV per atom above its competing phases of other formulas, so it is taken as level with them, which narrows the chemical potentials' range or fixes them.", "At a charge of −1 the defect can capture a hole from the valence-band top, which frees 1.26 eV. Its luminescence isn't settled, since its levels aren't, so these numbers are only for information. The atoms then move, by 2.2 amu^½ Å in mass-weighted distance, and give 0.27 eV to phonons, so the emission peaks at 0.99 eV. Of that relaxation, 0.12 eV is the correction for the cell's size, mostly for the ions' polarisation beyond it. The motion and its forces are only those within the cell. By the forces that set off that motion, the phonons' mean energy is 32 meV, and so the Huang–Rhys factor is 8.4. That makes the band 0.22 eV wide at half its height in the cold, and 0.29 eV at 300 K. The two states' parabolas cross 0.90 eV up, which is the classical barrier to capture without light. Any error in HSE06's gap passes into these energies.", "Where Cu has a partly filled d or f shell, its levels are less sure, since r²SCAN misplaces such a shell. No run was made at a positive charge, since the search stops where PBEsol shows no level of the defect's own for more holes, so such a state isn't ruled out."], "on_the_method": {"known_error": "This sort of defect wasn't checked systematically, but donors' levels deeper than 0.1 eV were 0.4 eV from measured ones on average, and anion vacancies' 0.6 eV; formation energies were 0.5 eV off for Schottky and Frenkel pairs, nearly all in halides, and a like calculation of neutral oxygen vacancies was 0.8 eV off."}}, "run_times": {"this_property": ["Our DFT code, r²SCAN single point (8 atoms, 144 k-points): 7 s on 4 vCPUs (Intel Xeon Platinum 8488C).", "Our DFT code, HSE06 single point with band energies (8 atoms, 225 k-points, bands at 3 k-points): 48 s on 16 vCPUs (AMD EPYC).", "Our DFT code, r²SCAN single point with band energies (8 atoms, 225 k-points, bands at 4 k-points): 7 s on 4 vCPUs (AMD EPYC).", "Our DFT code, r²SCAN DFPT Γ-point phonons, permittivity and Born charges with their ground state (8 atoms, 225 k-points, further k-points of its own for the field's response): 33 s on 16 vCPUs (AMD EPYC).", "pydefect, finite-size charge corrections, 13 runs: 2 to 4 s each on 4 vCPUs, summing to 35 s.", "Its runs, timed or not, include those on the perfect crystal, and any on an element, but not those behind its hull of competing phases."]}}